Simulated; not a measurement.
{"series": "F going under Cu(100)", "what_changes": "the coverage", "about": "These values are gathered from the members' own records, and the series may have further members that aren't given here. A pair of members is compared in the methods that have both. The methods disagree on it if two put it in opposite orders, each by more than any stated margin, and it's otherwise too close to tell if one is within that margin. Signs are counted likewise. A percentage is null where the mean size is within the margin. Agreement between methods doesn't show that they're right.", "quantities": [{"quantity": "the deep state's energy over that on the face, in eV", "methods_and_checks": ["Plane-wave PAW DFT in VASP 6.6.1, with its usual datasets at 450 eV. rev-vdW-DF2 made the structures, from the proposals of the learned potential PET-MAD. RPBE, BEEF-vdW and r²SCAN+rVV10 are single points on those, with all lengths scaled to each one's own lattice. The face is an ideal one, in a small cell with no other defect, and energies are electronic unless they say otherwise. The shallow zone is the first 2 to 3 Å under the face, and the deep one the next as many. The values are for one atom going under, while any others stay on the face. Our check against measurements, mostly quoted ones, had only lone atoms in pure metals, with no halogen and only two on a lattice site. It added the interstitials' zero-point energies. For the deepest H's energy against the enthalpy of solution in the bulk, in 14 cases (H), rev-vdW-DF2 was off by a mean 0.11 eV (24% of their mean size), and by 21% in the changes between them, which met our mark. The first figure is 42% in RPBE, 52% in BEEF-vdW and 23% in r²SCAN+rVV10. For the face's state against the deepest, beside the enthalpy of segregation, in 15 cases (C, S, Si and H), rev-vdW-DF2 was off by a mean 0.29 eV (23% of their mean size), and by 56% in the changes between them, which missed our mark. The first figure is 25% in RPBE, 25% in BEEF-vdW and 30% in r²SCAN+rVV10. Those on a lattice site were off by 0.70 eV (50%) and 0.75 eV (79%), against measurements that we had marked beforehand as weak. For the barriers against measured ones, most of which are of diffusion in the bulk and were set beside the inner hop's, in 15 cases (C, H, N and O), rev-vdW-DF2 was off by a mean 0.24 eV (18% of their mean size), and by 34% in the changes between them, which missed our mark. The first figure is 17% in RPBE, 19% in BEEF-vdW and 19% in r²SCAN+rVV10."], "members": [{"member": "1.7 on each nm²", "note": "The state on the face has an imaginary mode, of 115i cm⁻¹, so a lower structure may lie near. The top before the deep state may be too high, as another route couldn't be settled in DFT. Its highest saddle lay under one of the two states.", "rev-vdW-DF2": 3.09, "RPBE": 3.05, "BEEF-vdW": 2.88, "r²SCAN+rVV10": 3.32}, {"member": "5.1 on each nm²", "note": "The deep state isn't the lowest that was found. A structure with a further guest on another site lies 0.08 eV lower, in rev-vdW-DF2 on the structures' mesh, and such structures weren't sought for themselves. The top before the deep state isn't on PET-MAD's lowest route, which gave none in DFT, so it may be too high. The search hadn't ended after 170 DFT calculations. The top before the deep state has a minimum on its inner side that lies 0.08 eV under that side's state, so the barrier from there is that much higher.", "rev-vdW-DF2": 2.88, "RPBE": 2.81, "BEEF-vdW": 2.64, "r²SCAN+rVV10": 3.18}, {"member": "10.2 on each nm²", "note": "The deep state has one of the film's atoms 1.2 Å off its site, so its energy includes that rearrangement. The deep state isn't the lowest that was found. A structure with one of the film's atoms moved by over 1.5 Å lies 0.41 eV lower, in rev-vdW-DF2 on the structures' mesh, and such structures weren't sought for themselves. The top before the deep state may be too high, as another route couldn't be settled in DFT. The search hadn't ended after 170 DFT calculations. The top before the deep state is mainly a motion of other atoms than the one that goes in, so its prefactors are rough.", "rev-vdW-DF2": 2.52, "RPBE": 2.35, "BEEF-vdW": 2.21, "r²SCAN+rVV10": 2.89}], "agreement": {"margin": 0.05, "all methods": {"on_each_member's_sign": {"agree": 3, "disagree": 0}, "on_each_pair's_order": {"agree": 3, "disagree": 0}}, "RPBE against rev-vdW-DF2": {"on_each_member's_sign": {"agree": 3, "disagree": 0}, "on_each_pair's_order": {"agree": 3, "disagree": 0}, "mean_difference": -0.0933, "mean_absolute_difference_as_percent_of_the_mean_size": 3.3, "mean_absolute_difference_in_changes_between_members_as_percent_of_their_mean_size": 22.8}, "BEEF-vdW against rev-vdW-DF2": {"on_each_member's_sign": {"agree": 3, "disagree": 0}, "on_each_pair's_order": {"agree": 3, "disagree": 0}, "mean_difference": -0.253, "mean_absolute_difference_as_percent_of_the_mean_size": 9.0, "mean_absolute_difference_in_changes_between_members_as_percent_of_their_mean_size": 17.5}, "r²SCAN+rVV10 against rev-vdW-DF2": {"on_each_member's_sign": {"agree": 3, "disagree": 0}, "on_each_pair's_order": {"agree": 3, "disagree": 0}, "mean_difference": 0.3, "mean_absolute_difference_as_percent_of_the_mean_size": 10.6, "mean_absolute_difference_in_changes_between_members_as_percent_of_their_mean_size": 24.6}}}, {"quantity": "the barrier from the face to the deep state, in eV", "methods_and_checks": ["Plane-wave PAW DFT in VASP 6.6.1, with its usual datasets at 450 eV. rev-vdW-DF2 made the structures, from the proposals of the learned potential PET-MAD. RPBE, BEEF-vdW and r²SCAN+rVV10 are single points on those, with all lengths scaled to each one's own lattice. The face is an ideal one, in a small cell with no other defect, and energies are electronic unless they say otherwise. The shallow zone is the first 2 to 3 Å under the face, and the deep one the next as many. The values are for one atom going under, while any others stay on the face. Our check against measurements, mostly quoted ones, had only lone atoms in pure metals, with no halogen and only two on a lattice site. It added the interstitials' zero-point energies. For the deepest H's energy against the enthalpy of solution in the bulk, in 14 cases (H), rev-vdW-DF2 was off by a mean 0.11 eV (24% of their mean size), and by 21% in the changes between them, which met our mark. The first figure is 42% in RPBE, 52% in BEEF-vdW and 23% in r²SCAN+rVV10. For the face's state against the deepest, beside the enthalpy of segregation, in 15 cases (C, S, Si and H), rev-vdW-DF2 was off by a mean 0.29 eV (23% of their mean size), and by 56% in the changes between them, which missed our mark. The first figure is 25% in RPBE, 25% in BEEF-vdW and 30% in r²SCAN+rVV10. Those on a lattice site were off by 0.70 eV (50%) and 0.75 eV (79%), against measurements that we had marked beforehand as weak. For the barriers against measured ones, most of which are of diffusion in the bulk and were set beside the inner hop's, in 15 cases (C, H, N and O), rev-vdW-DF2 was off by a mean 0.24 eV (18% of their mean size), and by 34% in the changes between them, which missed our mark. The first figure is 17% in RPBE, 19% in BEEF-vdW and 19% in r²SCAN+rVV10."], "members": [{"member": "1.7 on each nm²", "note": "The state on the face has an imaginary mode, of 115i cm⁻¹, so a lower structure may lie near. The top before the deep state may be too high, as another route couldn't be settled in DFT. Its highest saddle lay under one of the two states.", "rev-vdW-DF2": 3.12, "RPBE": 3.09, "BEEF-vdW": 2.91, "r²SCAN+rVV10": 3.36}, {"member": "5.1 on each nm²", "note": "The deep state isn't the lowest that was found. A structure with a further guest on another site lies 0.08 eV lower, in rev-vdW-DF2 on the structures' mesh, and such structures weren't sought for themselves. The top before the deep state isn't on PET-MAD's lowest route, which gave none in DFT, so it may be too high. The search hadn't ended after 170 DFT calculations. The top before the deep state has a minimum on its inner side that lies 0.08 eV under that side's state, so the barrier from there is that much higher.", "rev-vdW-DF2": 3.11, "RPBE": 3.05, "BEEF-vdW": 2.84, "r²SCAN+rVV10": 3.41}, {"member": "10.2 on each nm²", "note": "The deep state has one of the film's atoms 1.2 Å off its site, so its energy includes that rearrangement. The deep state isn't the lowest that was found. A structure with one of the film's atoms moved by over 1.5 Å lies 0.41 eV lower, in rev-vdW-DF2 on the structures' mesh, and such structures weren't sought for themselves. The top before the deep state may be too high, as another route couldn't be settled in DFT. The search hadn't ended after 170 DFT calculations. The top before the deep state is mainly a motion of other atoms than the one that goes in, so its prefactors are rough.", "rev-vdW-DF2": 2.57, "RPBE": 2.39, "BEEF-vdW": 2.26, "r²SCAN+rVV10": 2.93}], "agreement": {"margin": 0.05, "all methods": {"on_each_member's_sign": {"agree": 3, "disagree": 0}, "on_each_pair's_order": {"agree": 2, "disagree": 0, "too_close_to_tell": 1}}, "RPBE against rev-vdW-DF2": {"on_each_member's_sign": {"agree": 3, "disagree": 0}, "on_each_pair's_order": {"agree": 2, "disagree": 0, "too_close_to_tell": 1}, "mean_difference": -0.09, "mean_absolute_difference_as_percent_of_the_mean_size": 3.1, "mean_absolute_difference_in_changes_between_members_as_percent_of_their_mean_size": 27.3}, "BEEF-vdW against rev-vdW-DF2": {"on_each_member's_sign": {"agree": 3, "disagree": 0}, "on_each_pair's_order": {"agree": 2, "disagree": 0, "too_close_to_tell": 1}, "mean_difference": -0.263, "mean_absolute_difference_as_percent_of_the_mean_size": 9.0, "mean_absolute_difference_in_changes_between_members_as_percent_of_their_mean_size": 18.2}, "r²SCAN+rVV10 against rev-vdW-DF2": {"on_each_member's_sign": {"agree": 3, "disagree": 0}, "on_each_pair's_order": {"agree": 2, "disagree": 0, "too_close_to_tell": 1}, "mean_difference": 0.3, "mean_absolute_difference_as_percent_of_the_mean_size": 10.2, "mean_absolute_difference_in_changes_between_members_as_percent_of_their_mean_size": 21.8}}}]}